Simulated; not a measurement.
{"formula": "Mg5Au", "space_group": "Cmcm", "property": "electric field gradients and quadrupole couplings", "method": {"name": "r²SCAN", "program": "dft", "known_error": "These runs use's own PAW data, which differ from the ground state's."}, "notes": ["The gradients are for atoms at rest. Vzz is the tensor's principal value of largest size. A coupling is the size of eQVzz/h, for the isotope's tabulated quadrupole moment Q (Stone, IAEA, INDC(NDS)-0833, 2021). A site's number counts its element's sites in the structure's order.", "Spin–orbit coupling is left out, which can move the gradients at and beside Au. In our tests it moved some heavy elements' by next to nothing, and Bi's in Bi₂Se₃ by over half."], "caution": "Some of these results are doubtful; see the notes after them.", "values": {"sites": {"Mg1": {"Vzz_1e21_V_per_m2": -0.97, "asymmetry": 0.47, "isotope": "25Mg", "quadrupole_coupling_size_MHz": 4.66, "highest_NQR_line_MHz": 1.35}, "Mg2": {"Vzz_1e21_V_per_m2": 1.02, "asymmetry": 0.17, "isotope": "25Mg", "quadrupole_coupling_size_MHz": 4.93, "highest_NQR_line_MHz": 1.47}, "Mg3": {"Vzz_1e21_V_per_m2": -0.33, "asymmetry": 0.07, "isotope": "25Mg", "quadrupole_coupling_size_MHz": 1.6, "highest_NQR_line_MHz": 0.48}, "Mg4": {"Vzz_1e21_V_per_m2": -0.6, "asymmetry": 0.18, "isotope": "25Mg", "quadrupole_coupling_size_MHz": 2.88, "highest_NQR_line_MHz": 0.86}, "Au": {"Vzz_1e21_V_per_m2": 16.2, "asymmetry": 0.2, "Vzz_axis": "along a", "isotope": "197Au", "quadrupole_coupling_size_MHz": 214, "highest_NQR_line_MHz": 108}}}, "structure": {"cell": {"a": 3.386, "b": 17.095, "c": 8.802}, "sites": [["Mg", "4a", 0, 0, 0], ["Mg", "4c", 0, 0.3846, 0.25], ["Mg", "4c", 0, 0.5775, 0.25], ["Mg", "8f", 0, 0.1809, 0.0424], ["Au", "4c", 0, 0.7532, 0.25]], "relaxed_in": "r²SCAN", "starting_structure": "a calculated one from the Alexandria database"}, "ground_state": {"method": "r²SCAN", "program": "dft", "energy_above_hull_meV_per_atom": 62, "magnetic_order": "none"}, "notes_on_the_results": {"notes": ["At Au, a coarser mesh of k-points changes the gradient by 8%.", "By Löwdin's projections in the DFT code, Au's d orbitals hold 9.84 electrons, and dxy + dx²−y² − (dxz + dyz)/2 − dz² is −0.02, with z along the axis of Vzz. These counts move charge from anions to cations, so they compare only between sites with like neighbours, and to about 0.03 electron. A positive imbalance makes Vzz more positive, but uneven p orbitals, which aren't counted, often outweigh it.", "The gradient at Au is less sure than the known error says. Those of linear gold(I) were 11 to 38% too small, and those of square-planar gold(III) up to 1.9 mm/s off, most of all where the measured one is near zero.", "At Mg1, Mg2, Mg3 and Mg4, a coarser mesh of k-points may change the gradient by up to a quarter, or by 0.04 × 10²¹ V/m² where it is small.", "The remaining notes are on the crystal's structure and ground state.", "The crystal's relaxation began in space group P2_1/m with 12 atoms in the primitive cell, and ended within 0.03 Å of the higher symmetry of space group Cmcm.", "Learned potentials relaxed some other structures of this formula and put them higher, and DFT didn't calculate them, so one may still be lower."]}, "run_times": {"this_property": ["r²SCAN single point with electric field gradients (12 atoms, 768 k-points): 1.7 min on 4 vCPUs (Intel Xeon).", "r²SCAN single point with electric field gradients on a coarser k-mesh as a check (12 atoms, 360 k-points): 87 s on 4 vCPUs (Intel Xeon).", "r²SCAN single point (12 atoms, 360 k-points): 18 s on 16 vCPUs (AMD EPYC).", "Together these used 17 vCPU-minutes."]}}